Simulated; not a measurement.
{"formula": "NaBe2(BO3)F2", "space_group": "C2", "property": "large polarons", "method": {"name": "r²SCAN, by Fröhlich's model and Feynman's solution of it, from the band masses, the Born charges and the vibrations at Γ", "program": "dft", "known_error": "In our tests on six simple semiconductors and halides, the electrons' coupling lay within 20% of the value that follows from measurements in five (listed by Devreese, arXiv:cond-mat/0004497) and was half of it in CuCl (whose measured phonon we took from memory), and holes, edges of d or f bands and compounds of Pb, Bi or Po weren't tested."}, "notes": ["Masses are in electron masses, at the polar phonons' energy from each band edge, and α is the Fröhlich coupling. The model leaves out short-range forces, which can trap a carrier whatever its α.", "The remaining notes are on the crystal's structure and ground state.", "The gap in r²SCAN is typically 20 to 30% too narrow, by our tests."], "caution": "Some of these results are doubtful; see the notes after them.", "values": {"electron_frohlich_coupling": null, "electron_polaron_binding_meV": null, "electron_polaron_mass_m_e": null, "hole_frohlich_coupling": null, "hole_polaron_binding_meV": null, "hole_polaron_mass_m_e": null, "mean_longitudinal_polar_phonon_meV": null}, "structure": {"cell": {"a": 12.523, "b": 8.674, "c": 7.582, "beta": 113.76}, "sites": [["Na", "2a", 0, 0, 0], ["Na", "2a", 0, 0.3972, 0], ["Na", "2b", 0, 0.263, 0.5], ["Na", "2b", 0, 0.8555, 0.5], ["Be", "4c", 0.1805, 0.4866, 0.7985], ["Be", "4c", 0.188, 0.7652, 0.3004], ["Be", "4c", 0.2163, 0.0172, 0.8048], ["Be", "4c", 0.2237, 0.2348, 0.3047], ["B", "4c", 0.2104, 0.7539, 0.9749], ["B", "4c", 0.2258, 0.4958, 0.4844], ["O", "4c", 0.1993, 0.6751, 0.8118], ["O", "4c", 0.2048, 0.6739, 0.1268], ["O", "4c", 0.2205, 0.4139, 0.6354], ["O", "4c", 0.2244, 0.6529, 0.4859], ["O", "4c", 0.2328, 0.9099, 0.991], ["O", "4c", 0.2381, 0.4198, 0.3351], ["F", "4c", 0.0543, 0.4416, 0.7532], ["F", "4c", 0.0642, 0.8259, 0.247], ["F", "4c", 0.0888, 0.0594, 0.6938], ["F", "4c", 0.0963, 0.196, 0.1872]], "relaxed_in": "r²SCAN", "starting_structure": "a measured one from the Crystallography Open Database"}, "ground_state": {"method": "r²SCAN", "program": "dft", "energy_above_hull_meV_per_atom": 6, "magnetic_order": "none"}, "notes_on_the_results": {"notes": ["A vibration at Γ is imaginary, at 41i cm⁻¹, so the crystal would distort. That vibration's kinetic energy is 55% Na, 31% F and 10% O.", "ε∞ is 2.13. What follows is for the undistorted crystal, and leaves out any vibration that stays imaginary with the long wave's own field. By the others, 1/ε∞ − 1/ε₀, as a mean over directions, is 0.323. The longitudinal polar modes that screen most lie between 9 and 174 meV. One mean stands for them only roughly. Of all this, only ε∞ counts as a value.", "Electrons, at Γ: the conductivity mass is 0.61, and α uses ⟨√m⟩² = 0.61. Summed over the polar modes, α is 4.97, and with a mean phonon of 48 meV the length √(ħ/2mω) is 11.4 Å. The polaron is bound by 256 meV, and its mass is 2.4. None of these numbers for the electrons counts as a value, since the crystal would distort.", "Holes, at Γ: the conductivity mass is 3.1, and α uses ⟨√m⟩² = 4.0. Summed over the polar modes, α is 13.25, and with a mean phonon of 46 meV the length √(ħ/2mω) is 4.6 Å. The polaron is bound by 981 meV, and its mass is 4200. With the band's anisotropy, the coupling is taken to add to the polaron's mass as α = 16.82 would in a round band. By direction and band, the masses run from about 1.4 to 19 or more, so one mass stands for them only roughly. The polaron's binding and mass are unsure, since so strongly coupled a carrier may well trap itself and hop, which a large polaron's model doesn't describe. None of these numbers for the holes counts as a value, since the crystal would distort."]}, "run_times": {"this_property": ["r²SCAN DFPT Γ-point phonons, permittivity and Born charges with their ground state (36 atoms, 24 k-points, further k-points of its own for the field's response): 2.6 min on 16 vCPUs (Intel Xeon).", "r²SCAN single point with band energies, 3 runs (36 atoms, 24 k-points): from 12 s (bands at 15 k-points) to 54 s (bands at 105 k-points) on 16 vCPUs (Intel Xeon), summing to 85 s.", "r²SCAN single point with band energies (36 atoms, 24 k-points, bands at 5 k-points): 32 s on 4 vCPUs (Intel Xeon).", "Together these used 66 vCPU-minutes."]}}